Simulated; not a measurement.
{"formula": "CaAg7Ga5", "space_group": "Imm2", "property": "Bader charges", "method": {"name": "r²SCAN, with Bader's analysis of the density", "program": "our DFT code", "known_error": "In our tests on over 100 crystals, our DFT code's and VASP's mean charges of an element differed by 0.01 e in the median, and by about 0.3 e at most, in perchlorates, where our DFT code's match a calculation with all the electrons."}, "notes": ["Sites are numbered by element in the order of the structure's list, and are given only where an element's atoms differ by 0.05 e or more.", "A Bader charge is not an oxidation state: in a salt it's usually smaller, and in an alloy it also counts how the atoms share the space.", "Our own script averages the atoms' charges, and gives any maximum of the density on a bond between two like atoms of a non-metal or metalloid to those atoms.", "Electrons between the atoms, as in an electride, count as an atom's unless the density has a maximum there."], "values": {"mean_charges_e": {"Ca": 1.42, "Ag": -0.24, "Ga": 0.05}, "charges_of_unlike_sites_e": {"Ag1": -0.23, "Ag2": -0.14, "Ag3": -0.31, "Ag4": -0.32, "Ag5": -0.18, "Ga1": -0.05, "Ga2": 0.08}, "mean_basin_volumes_Å3": {"Ca": 14.3, "Ag": 19.4, "Ga": 16.2}}, "structure": {"cell": {"a": 5.326, "b": 9.381, "c": 9.261}, "sites": [["Ca", "2a", 0, 0, 0], ["Ag", "2a", 0, 0, 0.34], ["Ag", "2a", 0, 0, 0.6472], ["Ag", "2b", 0, 0.5, 0.2809], ["Ag", "4d", 0, 0.287, 0.5043], ["Ag", "4d", 0, 0.3484, -0.0002], ["Ga", "2b", 0, 0.5, 0.7197], ["Ga", "8e", 0.249, 0.2522, 0.2532]], "relaxed_in": "r²SCAN", "starting_structure": "a calculated one from the Alexandria database"}, "ground_state": {"method": "r²SCAN", "program": "our DFT code", "energy_above_hull_meV_per_atom": 55, "magnetic_order": "none"}, "run_times": {"this_property": ["Our DFT code, r²SCAN single point with Bader charges (13 atoms, 384 k-points): 35 s on 16 vCPUs (Intel Xeon)."]}}